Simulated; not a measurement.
{"formula": "RbLuO2", "space_group": "P6_3/mmc", "property": "refractive index and optical absorption", "method": {"name": "r²SCAN by independent particles, moved to HSE06's gap, without excitons, local fields, phonons or spin–orbit coupling", "program": "dft", "known_error": "In our tests on 54 crystals with direct gaps over 1.2 eV, it missed the refractive index measured below the gap by 3% on average, while Abbe numbers were about a quarter too high, and absorption near the edge was often only half the measured."}, "notes": ["r²SCAN puts lutetium's filled 4f level too high, so it may form the valence top here or mix into it, where a real crystal's doesn't.", "The remaining notes are on the crystal's structure and ground state.", "The gap in r²SCAN is typically 20 to 30% too narrow, by our tests."], "structure": {"cell": {"a": 3.399, "c": 12.961}, "sites": [["Rb", "2c", "1/3", "2/3", 0.25], ["Lu", "2a", 0, 0, 0], ["O", "4f", "1/3", "2/3", 0.5871]], "relaxed_in": "r²SCAN", "starting_structure": "a calculated one from the Alexandria database"}, "values": {"refractive_index_at_long_wavelengths": 1.86, "electronic_permittivity": 3.46, "refractive_index_at_589_nm": 1.89, "refractive_index_at_589_nm_by_polarisation": {"across c": 1.91, "along c": 1.85}, "birefringence_at_long_wavelengths": 0.053, "birefringence_at_589_nm": 0.056, "abbe_number": 43, "onset_of_direct_absorption_at_1_per_μm_eV": 5.2, "onset_above_band_gap_eV": 0.04, "onset_of_direct_absorption_at_10_per_μm_eV": 5.65, "direct_absorption_at_589_nm_per_μm": 0, "efficiency_of_an_ideal_solar_cell_0.5_μm_thick_by_direct_absorption_percent": 0.0}, "ground_state": {"method": "r²SCAN", "program": "dft", "energy_above_hull_meV_per_atom": 0, "magnetic_order": "none"}, "notes_on_the_results": {"notes": ["Every transition is moved up by 1.08 eV, which makes the least direct gap 5.17 eV, as in HSE06. That is also its band gap.", "The transition across r²SCAN's least direct gap, at Γ, is allowed: its Kane energy 2|p|²/m is 2.57 eV, as a mean over polarisations (3.9 across c and 0.00 along c). That is summed over the 4 transitions within about 0.03 eV of the lowest. Another strong transition lies only 0.04 eV higher, and isn't counted.", "The polarisations' onsets lie close together: their spread, from where one reaches 1 per μm to where all do, is 0.03 eV.", "Up to 12 eV, the mean ε₂, smoothed by 0.1 eV, has peaks of 2.8 at 7.4 eV, 3.3 at 8.0 eV, 3.6 at 9.3 eV and 3.6 at 10.2 eV.", "The onsets share the error of HSE06's gap. In our tests on crystals other than halides to which it gave 4 to 6 eV, HSE06 missed 14 measured band gaps by 0.4 eV on average, nearly always too narrow, and 28 edges of absorption by as much, either way."]}, "run_times": {"this_property": ["HSE06 single point (8 atoms, 72 k-points): 10 s on 16 vCPUs (Intel Xeon).", "r²SCAN single point with independent-particle optics (8 atoms, 192 k-points, 84 bands, k·p interpolation between the k-points): 38 s on 4 vCPUs (Intel Xeon).", "r²SCAN single point with independent-particle optics (8 atoms, 192 k-points, 1 k-point for the optics, 26 empty bands): 13 s on 4 vCPUs (Intel Xeon).", "Together these used 6.1 vCPU-minutes."]}}